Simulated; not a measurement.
{"material": "amorphous SiO₂/largely crystalline HfO₂ with an oxide layer of 50% Mg and 50% Y", "family": "dipole layers between amorphous silica and largely crystalline hafnia", "design": {"dopant": "Mg", "codopant": "Y", "share": 50}, "added_cations_1e14_per_cm2": {"Mg": 3.63, "Y": 3.63}, "method": "Learned potentials made this structure. NEP89 quenched the two films, and PET-MAD relaxed them, and then, with every mass set to 25 u, melted the middle of the stack at 5000 K, held it at 3200 K for 4.5 ps, cooled it to 1400 K in 9 ps and then to 100 K, and relaxed it. r²SCAN at 500 eV (PAW, Γ point, dipole correction) then relaxed it for up to 12 steps, towards 0.12 eV/Å. Atoms tagged 0 stayed where the potentials put them, and those tagged 2 moved as one body. The undoped stacks' and crystalline oxides' values were calculated beforehand in the DFT code, with the same PAW files. A threshold shift is the vacuum step of a blank, which is the same stack with a layer of HfO₂, less this stack's.", "check_against_measurements": "This method missed its check: for six elements, differences between mean shifts were 0.32 V off, where 0.25 was allowed and predicting no change gives 0.44. That supports a large change's direction, and not its size. The other quantities are unchecked. Measured with Y alone, in other stacks: −0.14 V for 0.1 nm of its oxide, and −0.22 V for 0.7 nm (Zheng et al., IEEE Transactions on Electron Devices, 2022).", "limits": "There is no silicon channel, gate metal or fixed charge, and the layer was put at the interface by hand. The potentials have no explicit long-range electrostatics. PET-MAD's energies favour large dipoles more than r²SCAN's do, so it probably exaggerates differences between layers. The slab's free faces can set its gap. The melt's height is fixed by an assumed volume for each oxide, which the added thickness mostly repeats.", "note": "This is one small glass. Its step scatters from glass to glass by 0.6 to 1.2 V, depending on the layer, so only the mean of many is a prediction. A state's shares are as the DFT code divides it among the atoms, and another division would give other shares.", "zero_of_the_shifts": "The blank only adds HfO₂ to HfO₂, which should shift nothing, yet its vacuum step lies 0.26 ± 0.05 V from that of the stack with no layer, for an unknown cause. So the zero of these shifts is unsure by about that much, and those from the blank were mostly more negative than the measured ones.", "threshold_shift_of_all_cells_V": {"mean": -0.422, "standard_error": 0.072, "cells": 128, "mean_from_the_stack_with_no_layer": -0.158}, "r2SCAN": {"vacuum_step_hafnia_less_silica_eV": -1.045, "slab_gap_eV": 4.21, "highest_filled_state_shares": {"Si": 0.01, "O": 0.94, "Hf": 0.03, "Y": 0.02, "Mg": 0.01}, "lowest_empty_state_shares": {"Si": 0.0, "O": 0.4, "Hf": 0.6, "Y": 0.0, "Mg": 0.0}, "threshold_shift_V": -0.373, "largest_force_left_eV_per_angstrom": 0.369, "dopants": {"Mg": {"effective_coordination_number": 4.3, "oxygen_bond_angstrom": 2.044, "share_of_its_oxygens_on_Si": 0.39, "share_of_its_oxygens_on_Hf": 0.72}, "Y": {"effective_coordination_number": 5.55, "oxygen_bond_angstrom": 2.24, "share_of_its_oxygens_on_Si": 0.59, "share_of_its_oxygens_on_Hf": 0.59}}, "Si_O_Si_bridges": 38, "oxygens_on_one_Si": 21, "O_O_bonds": 0}, "structure_from_the_learned_potentials": {"cell_angstrom": [10.5, 10.5, 29.0], "elements": "Si O O Si Si Si Si O O Si Si O Si O O O O O O Si O O Si O O O O Si O Si O Si O O O O O O Si O O O Si O Si O Si Si O Si O Si Si O O Si O O O O O O O Si O Si O O O O O O O O O Hf Hf Hf O O O Hf O Hf O Hf O Hf Hf Hf O O O Hf O O Hf Hf O O Hf Hf O O O Hf O O Hf O O Hf O O O O O Hf Hf O O Hf O O Hf O O Hf Hf O O O O O O O O O O O Hf O O O Y O Mg O Y O O Mg O O O Y Y O O O Mg Mg", "tags": "000110000011010101110110011001011111011101001111100011011110010010101010121212222212222122112112112121211122111211212122112212222111211211211122111111111111111111", "positions_angstrom": [[0.76, 0.581, 6.09], [4.452, 4.374, 8.256], [8.65, 3.185, 6.979], [2.888, 5.317, 11.481], [8.653, 5.38, 10.279], [4.683, 7.5, 6.79], [5.706, 1.906, 6.183], [0.191, 9.733, 6.797], [2.17, 0.05, 5.438], [8.631, 1.666, 6.39], [4.03, 9.78, 13.601], [5.613, 10.274, 9.668], [9.533, 9.768, 7.94], [9.669, 6.43, 11.035], [4.379, 6.017, 6.177], [0.509, 8.839, 11.578], [1.183, 1.844, 7.016], [2.199, 1.634, 15.985], [1.03, 6.648, 14.955], [10.05, 2.476, 14.417], [5.341, 3.475, 5.918], [3.957, 1.841, 9.603], [6.205, 5.079, 18.256], [3.704, 10.429, 7.693], [3.813, 7.754, 8.146], [3.815, 8.311, 12.953], [7.895, 4.463, 11.469], [9.352, 4.511, 7.583], [2.787, 3.875, 6.279], [10.042, 7.286, 14.857], [4.206, 8.718, 5.799], [7.506, 3.776, 12.96], [10.395, 9.875, 9.298], [9.928, 8.692, 15.738], [0.427, 1.726, 13.281], [4.593, 2.88, 17.493], [7.197, 1.58, 5.64], [5.35, 0.064, 12.941], [3.587, 3.389, 9.275], [3.437, 3.352, 13.965], [8.646, 0.603, 7.633], [3.503, 3.925, 10.809], [1.56, 3.396, 7.227], [2.054, 3.38, 8.772], [3.471, 7.699, 9.731], [1.727, 4.713, 12.423], [9.617, 7.912, 11.746], [4.779, 6.988, 13.193], [9.687, 7.811, 13.354], [7.62, 7.162, 7.938], [9.89, 1.242, 5.397], [4.726, 0.668, 8.723], [6.214, 1.158, 13.926], [6.634, 2.353, 12.884], [8.622, 8.436, 7.935], [1.137, 9.76, 10.316], [7.562, 6.435, 9.488], [2.442, 8.965, 9.842], [4.17, 5.801, 12.335], [9.582, 4.357, 9.179], [0.354, 4.46, 6.948], [8.393, 8.784, 11.251], [4.675, 0.869, 5.463], [4.265, 4.461, 6.632], [1.487, 0.626, 11.068], [3.661, 10.243, 6.068], [2.607, 6.385, 10.285], [8.454, 5.859, 7.354], [2.749, 0.214, 13.448], [5.608, 1.663, 7.8], [0.435, 3.443, 15.352], [6.298, 7.531, 7.051], [4.952, 4.995, 19.344], [6.533, 1.621, 23.601], [4.802, 1.73, 19.92], [5.095, 1.62, 22.075], [8.492, 10.105, 16.028], [10.351, 5.116, 22.071], [6.207, 10.369, 21.788], [8.978, 5.114, 23.539], [3.682, 6.876, 21.595], [10.345, 1.62, 22.072], [7.439, 0.256, 14.477], [5.093, 8.622, 22.081], [3.68, 10.373, 21.592], [7.68, 10.369, 23.173], [8.94, 3.36, 21.587], [3.357, 6.97, 19.355], [7.683, 6.868, 23.173], [7.684, 3.365, 23.171], [6.012, 5.159, 16.612], [10.034, 8.73, 19.949], [3.722, 8.625, 23.553], [0.644, 1.94, 17.134], [7.584, 1.606, 19.704], [8.933, 6.87, 21.588], [3.603, 0.367, 16.344], [8.827, 10.49, 19.464], [1.281, 8.62, 23.6], [4.959, 8.52, 19.933], [2.43, 6.87, 23.177], [6.064, 1.696, 18.376], [6.216, 3.368, 21.78], [10.083, 1.628, 19.972], [2.354, 9.417, 16.728], [8.959, 3.267, 19.508], [0.967, 3.368, 21.78], [6.539, 5.116, 23.6], [6.849, 6.518, 15.134], [4.832, 7.747, 10.548], [1.976, 6.791, 17.845], [2.432, 3.368, 23.174], [8.795, 6.301, 15.187], [3.004, 4.899, 16.099], [0.96, 6.87, 21.787], [4.396, 9.46, 15.136], [0.958, 10.371, 21.786], [8.763, 7.049, 19.507], [2.428, 10.371, 23.177], [8.974, 8.62, 23.543], [5.285, 1.674, 15.184], [6.043, 8.636, 18.113], [3.723, 1.62, 23.549], [3.689, 3.366, 21.591], [3.395, 3.321, 19.322], [6.208, 6.871, 21.789], [1.287, 5.117, 23.6], [10.344, 8.621, 22.073], [5.1, 5.117, 22.076], [7.118, 3.708, 18.486], [10.248, 3.527, 17.982], [7.618, 8.804, 19.366], [8.93, 10.371, 21.586], [9.725, 5.14, 19.966], [9.616, 1.343, 15.563], [6.534, 8.619, 23.603], [2.362, 8.672, 19.565], [4.682, 6.47, 14.746], [1.281, 1.623, 23.601], [4.819, 10.45, 17.974], [4.513, 3.866, 15.522], [2.342, 4.976, 19.529], [3.727, 5.119, 23.545], [8.974, 1.615, 23.546], [2.398, 2.384, 12.35], [7.046, 8.296, 16.274], [0.904, 10.391, 12.865], [4.538, 7.368, 17.683], [0.767, 8.638, 18.039], [9.898, 6.879, 17.986], [6.34, 7.445, 13.193], [3.655, 10.131, 19.67], [7.347, 0.179, 17.607], [6.65, 4.711, 13.982], [8.877, 3.304, 13.68], [6.308, 9.058, 11.267], [3.03, 7.256, 16.028], [7.012, 6.433, 18.645], [10.016, 0.12, 17.75], [2.127, 1.986, 18.621], [1.712, 4.707, 14.542], [0.673, 5.334, 18.369]]}, "structure_after_r2SCAN": {"cell_angstrom": [10.5, 10.5, 29.0], "elements": "Si O O Si Si Si Si O O Si Si O Si O O O O O O Si O O Si O O O O Si O Si O Si O O O O O O Si O O O Si O Si O Si Si O Si O Si Si O O Si O O O O O O O Si O Si O O O O O O O O O Hf Hf Hf O O O Hf O Hf O Hf O Hf Hf Hf O O O Hf O O Hf Hf O O Hf Hf O O O Hf O O Hf O O Hf O O O O O Hf Hf O O Hf O O Hf O O Hf Hf O O O O O O O O O O O Hf O O O Y O Mg O Y O O Mg O O O Y Y O O O Mg Mg", "tags": "000110000011010101110110011001011111011101001111100011011110010010101010121212222212222122112112112121211122111211212122112212222111211211211122111111111111111111", "positions_angstrom": [[0.76, 0.581, 6.09], [4.452, 4.374, 8.256], [8.65, 3.185, 6.979], [2.68, 5.35, 11.3], [8.641, 5.459, 10.152], [4.683, 7.5, 6.79], [5.706, 1.906, 6.183], [0.191, 9.733, 6.797], [2.17, 0.05, 5.438], [8.631, 1.666, 6.39], [4.023, 10.011, 13.392], [5.575, 10.151, 9.546], [9.533, 9.768, 7.94], [9.724, 6.547, 10.714], [4.379, 6.017, 6.177], [0.445, 8.871, 11.623], [1.183, 1.844, 7.016], [1.842, 1.931, 15.894], [0.825, 7.055, 14.528], [9.872, 2.803, 14.191], [5.341, 3.475, 5.918], [3.98, 1.842, 9.615], [6.03, 5.736, 17.9], [3.704, 10.429, 7.693], [3.813, 7.754, 8.146], [3.515, 8.591, 12.818], [7.762, 4.694, 11.286], [9.352, 4.511, 7.583], [2.787, 3.875, 6.279], [9.808, 7.602, 14.532], [4.206, 8.718, 5.799], [7.357, 4.059, 12.753], [10.435, 9.919, 9.281], [9.805, 9.232, 14.976], [0.241, 1.838, 13.208], [4.432, 3.593, 17.022], [7.197, 1.58, 5.64], [5.221, 0.325, 12.582], [3.594, 3.384, 9.271], [3.276, 3.547, 13.798], [8.646, 0.603, 7.633], [3.463, 3.984, 10.768], [1.56, 3.396, 7.227], [2.054, 3.38, 8.772], [3.417, 7.742, 9.724], [1.445, 4.76, 12.135], [9.537, 7.979, 11.487], [4.58, 7.292, 12.662], [9.17, 7.658, 13.01], [7.62, 7.162, 7.938], [9.89, 1.242, 5.397], [4.726, 0.668, 8.723], [6.09, 1.444, 13.568], [6.481, 2.667, 12.568], [8.622, 8.436, 7.935], [1.113, 9.796, 10.38], [7.475, 6.475, 9.435], [2.43, 9.017, 9.877], [3.776, 5.936, 12.305], [9.582, 4.357, 9.179], [0.354, 4.46, 6.948], [8.429, 8.91, 10.844], [4.675, 0.869, 5.463], [4.265, 4.461, 6.632], [1.476, 0.623, 11.177], [3.661, 10.243, 6.068], [2.524, 6.402, 10.074], [8.454, 5.859, 7.354], [2.776, 0.55, 13.53], [5.608, 1.663, 7.8], [0.301, 3.799, 15.039], [6.298, 7.531, 7.051], [4.787, 5.705, 18.995], [6.351, 2.305, 23.107], [4.623, 2.367, 19.414], [4.912, 2.304, 21.581], [8.303, 10.523, 15.604], [10.168, 5.799, 21.577], [6.025, 11.053, 21.294], [8.795, 5.798, 23.045], [3.499, 7.559, 21.102], [10.163, 2.303, 21.578], [7.382, 0.535, 13.927], [4.91, 9.305, 21.587], [3.497, 11.057, 21.099], [7.498, 11.052, 22.679], [8.757, 4.044, 21.094], [3.2, 7.62, 18.87], [7.501, 7.551, 22.679], [7.501, 4.048, 22.677], [5.837, 5.802, 16.278], [9.878, 9.381, 19.482], [3.539, 9.309, 23.059], [0.348, 2.49, 16.982], [7.38, 2.214, 19.143], [8.751, 7.554, 21.094], [3.394, 0.834, 15.723], [8.61, 11.086, 18.995], [1.099, 9.304, 23.106], [4.805, 9.23, 19.441], [2.248, 7.554, 22.684], [5.841, 2.308, 17.832], [6.034, 4.052, 21.286], [9.881, 2.293, 19.393], [2.179, 9.795, 15.998], [8.71, 3.945, 19.029], [0.784, 4.051, 21.286], [6.356, 5.8, 23.107], [6.723, 6.988, 14.816], [4.685, 7.746, 10.784], [1.849, 7.388, 17.372], [2.25, 4.051, 22.68], [8.644, 6.67, 15.17], [2.802, 5.447, 15.639], [0.777, 7.553, 21.293], [4.518, 9.704, 14.878], [0.775, 11.054, 21.293], [8.638, 7.713, 19.016], [2.246, 11.055, 22.683], [8.791, 9.304, 23.049], [5.21, 1.904, 14.849], [5.831, 9.314, 17.626], [3.541, 2.304, 23.055], [3.506, 4.05, 21.098], [3.236, 4.026, 18.889], [6.026, 7.554, 21.295], [1.104, 5.801, 23.106], [10.162, 9.304, 21.579], [4.917, 5.801, 21.582], [6.874, 4.335, 18.097], [9.963, 4.222, 17.512], [7.434, 9.426, 18.872], [8.747, 11.054, 21.092], [9.565, 5.816, 19.487], [9.227, 1.885, 15.371], [6.351, 9.303, 23.109], [2.228, 9.36, 19.028], [4.621, 6.786, 14.328], [1.098, 2.307, 23.108], [4.529, 11.085, 17.445], [4.379, 4.544, 15.067], [2.172, 5.668, 19.1], [3.544, 5.802, 23.051], [8.791, 2.298, 23.052], [2.181, 2.526, 12.284], [6.989, 8.787, 15.87], [0.813, 10.461, 13.07], [4.401, 7.954, 17.232], [0.687, 9.255, 17.526], [9.772, 7.577, 17.481], [6.17, 7.762, 12.839], [3.488, 10.84, 19.184], [7.071, 0.707, 17.094], [6.507, 5.01, 13.754], [8.778, 3.631, 13.364], [6.427, 9.239, 11.194], [2.938, 7.731, 15.517], [6.886, 7.038, 18.283], [9.813, 0.58, 17.327], [1.861, 2.783, 18.359], [1.448, 5.116, 14.22], [0.498, 5.975, 17.892]]}, "run_times": ["melt and quench of 2 cells with the learned potential PET-MAD, 64 runs (162 atoms): 3,751 to 5,517 s each on 4 vCPUs (AMD EPYC).", "r²SCAN relaxation, 128 runs (162 atoms): 134 to 1,151 s each on 16 vCPUs (AMD EPYC, Intel Xeon).", "HSE06 single point, 4 runs (162 atoms): 426 to 586 s each on 16 vCPUs (AMD EPYC)."]}